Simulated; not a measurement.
{"formula": "La8IrIn2", "space_group": "C2/m", "property": "optical response and colour of a metal", "method": {"name": "r²SCAN", "program": "dft", "known_error": "In our tests on 21 metals, its reflectance near 633 nm missed the measured one by 4 percentage points in the median, but by 19 to 28 in copper, TiN and AuAl₂, and in an earlier test by 38 in VN."}, "notes": ["The spectrum is that of independent particles, without local fields or spin–orbit coupling. The free electrons' damping isn't calculated, but taken as 0.1 eV. The transitions between bands are smeared by 0.1 eV, and their lifetimes, which would smooth peaks and dips, are left out.", "A reflectance is a flat surface's at normal incidence, and the colour is that of its mirror reflection in daylight. They and ε are means over polarisations. The film is free-standing and has that mean ε, and the sunlight is AM1.5G. The sphere is far smaller than the wavelength, and a value for a range is a mean over photon energy.", "r²SCAN misplaces the f levels of La, so the transitions from or to them are unreliable.", "The lowest plasmon is taken as the first energy at which ε₁ rises through zero with an ε₂ under 2, or under 5 if that zero is sharp. The strongest peak of energy loss can lie far higher. Over 8 eV ε₁ often grazes zero, so the plasmon can be many eV wide, and another zero could have counted. Its energy hasn't been tested against measurement."], "values": {"unscreened_plasma_energy_of_free_electrons_eV": 2.3, "least_unscreened_plasma_energy_over_polarisations_eV": 1.84, "polarisation_of_plasmon_and_onset": "in the direction in which the crystal conducts best", "lowest_plasmon_eV": 11.21, "interband_onset_eV": null, "reflectance_percent": {"450 nm": 61, "550 nm": 60, "633 nm": 61, "650 nm": 61}, "permittivity_at_633_nm": {"ε1": -4.9, "ε2": 24}, "interband_ε2": {"0.5 eV": 71, "0.75 eV": 53, "1 eV": 40, "1.25 eV": 35, "1.5 eV": 33, "2 eV": 23, "3 eV": 11, "5 eV": 5.8}, "plasmonic_quality_−ε1/ε2_at_633_nm": 0.2, "colour_CIELAB": {"L*": 82, "a*": 0, "b*": 0, "C*": 0}, "sunlight_absorbed_by_an_opaque_piece_percent": 38, "daylight_through_a_10_nm_film_percent": 20, "width_of_hyperbolic_range_eV": 0.0, "absorption_of_a_small_sphere_in_water_um2_per_um3": {"400 to 700 nm": 16, "700 to 1350 nm": 4.3}, "mean_interband_ε2_from_800_to_2500_nm": 44}, "structure": {"cell": {"a": 18.751, "b": 5.645, "c": 7.044, "beta": 110.19}, "sites": [["La", "4i", 0.0936, 0, 0.4029], ["La", "4i", 0.1466, 0, 0.9225], ["La", "4i", 0.2883, 0, 0.7587], ["La", "4i", 0.4968, 0, 0.2196], ["Ir", "2a", 0, 0, 0], ["In", "4i", 0.3235, 0, 0.3131]], "relaxed_in": "r²SCAN", "starting_structure": "a calculated one from the Alexandria database"}, "ground_state": {"method": "r²SCAN", "program": "dft", "energy_above_hull_meV_per_atom": 30, "magnetic_order": "none"}, "notes_on_the_results": {"notes": ["The free electrons' plasma energy is 2.30 eV (2.7 at 52° from c, 2.2 at 32° from a and 1.8 along b). The plasmon is given for light polarised in the direction in which the crystal conducts best. With the transitions between bands, the lowest plasmon lies at 11.21 eV, where that polarisation's ε₁ rises through zero and ε₂, with the free electrons' part, is 0.56.", "For light polarised in the direction in which the crystal conducts best, the ε₂ of the transitions between bands is already over 1 at 0.3 eV, the lowest energy that is looked at, so no onset is given. A clear window, in which it stays under 1 just above the plasmon, is looked for only where the plasmon lies under 5 eV.", "At 633 nm, depending on the polarisation, the reflectance runs from 59 to 62%, a contrast of 3 points.", "The absorption of a small sphere of it in water has no strong, clear peak between 0.5 and 5 eV, but rises to 93 μm² per μm³ by 5 eV. The sphere's plasmon needs ε₁ near −3.5 and a small ε₂.", "From 0.3 eV, the lowest energy that is looked at, to 1.72 eV, ε₁ is negative for one polarisation and positive for another. But to count as hyperbolic it has to be larger in size than ε₂ in both, and no such range is 0.05 eV wide. Within that stretch it comes nearest at 0.48 eV, where ε is −20 + 84i nearly perpendicular to the bc plane and 17 + 66i along b."]}, "run_times": {"this_property": ["r²SCAN single point with independent-particle optics (11 atoms, 200 k-points, 100-point k-mesh for the optics, 262 bands, k·p interpolation between the k-points): 68 s on 16 vCPUs (AMD EPYC)."]}}